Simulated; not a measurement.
{"property": "XPS core-level shifts at a defect", "host": "tetragonal SrTiO₃", "formula": "SrTiO3", "space_group": "I4/mcm", "defect": "Mo on a site of Ti", "symbol": "Mo_Ti(+2)", "charge": 2, "series": ["Core-level shifts of the host's atoms around a guest on a site of Ti in tetragonal SrTiO₃"], "method": "Every value is calculated by DFT, and not measured, in the plane-wave PAW program VASP 6.6.1. The cell has 130 sites, on a lattice from r²SCAN in our DFT code, with one mean-value k-point, a cutoff of 410 eV and the PAW files Mo_sv, O, Sr_sv and Ti_sv. The start is the lowest state of this charge in an earlier search of many sites, shapes and spins, in r²SCAN and HSE06. Its relaxation is in the meta-GGA r²SCAN, as a closed shell. That state's bonds, charges and core levels are used to choose at most three atoms, within 5.5 Å of the defect. On that structure, r²SCAN, the screened hybrid HSE06 and the GGA PBEsol give each one's binding energy as the difference of two total energies (ΔSCF), without and with a whole core hole. Its electron leaves the cell, the valence electrons relax, and the atoms and the other core electrons are held. The hole has no spin, and there is no spin–orbit coupling. Such an energy holds a constant of the PAW file, so only its shift is given, from a reference in the same supercell. Our own code aligns each cell with the perfect one by its far atoms' core levels, and takes out the potential of a charged defect's images, as Kumagai and Oba's point charges (Phys. Rev. B 89, 195205) in the crystal's calculated static permittivity. Bader charges are from critic2, with the smooth valence density summed in the whole density's basins, so they can differ from all-electron ones. The warm-ups start from neutral atoms' density, which in a charged cell draws a harmless warning from VASP's mixer (BRMIX).", "definitions": "A positive shift is to a higher binding energy. It's that between two peaks of one sample, with one Fermi level, in the limit of few defects. A defect that moves the Fermi level also moves all the peaks together, which isn't counted. A charged defect's own potential is counted, with no screening by free carriers or by a nearby defect of the other sign. The initial-state part is from the Kohn–Sham core level in the ground state, and the screening part is the rest, which is negative where the electrons screen the hole better than at the reference. The final state is the one that an SCF with a closed shell reached, and there are no satellites, widths or intensities. Few atoms lie beside a dilute defect, so a shift doesn't show that its peak could be seen. A small v is a vacancy.", "lab_check": "This method missed its lab check, whose mark was a mean miss of 25%. On 36 shifts of a host's atom with one or two known bonds changed, r²SCAN's mean miss was 0.63 eV, or 56% of the measured shifts' mean size (59% in HSE06 and 52% in PBEsol). Of the 34 that were measured at 0.3 eV or more, it gave 33 the right sign and 1 almost no shift, but it gave the smaller shift of Si–H in silicon the wrong sign. All are lines of O, C, Si, Ge or As, so no metal's line was checked, and none was measured at a lone defect in a bulk crystal. They are of the same bond at a surface, at an interface or in a film, where its strain, screening and charge differ. Our shift was too large in 13 of the 14 where our defect was charged (mostly O–H), and too small in 15 of the 22 where it was neutral. On 6 shifts between two forms of a guest, mostly in heavily doped or implanted samples, r²SCAN's mean miss was 2.55 eV (89%), with every sign right. Most of that miss is from two shifts in SiO₂ between forms of opposite charge, which it made about 2.5 times too large.", "known_error": "In our tests in r²SCAN, a cell about twice as large moved 35 shifts at 16 charged defects by a mean 0.02 eV (1.5% of their mean size) and at most 0.08, and 12 shifts at 6 neutral ones by a mean 0.04 eV (6%) and at most 0.15, at a deep defect in silicon. A cutoff of 600 eV with harder PAW files for the light elements moved 20 shifts by a mean 0.01 eV (0.7%). Like atoms' core levels in the perfect cells differ by up to 0.04 eV, and mostly by under 0.01, so a shift of under 0.1 eV means little. Searching 47 defects again, with three times the random moves, found a state that was over 0.1 eV lower at 5 of their 154 stable charges (3%), all in oxides.", "notes": ["Mo's own line isn't given, as this defect is the reference for Mo's other forms in this crystal."], "lines": [{"line": "O 1s", "atom": "O3", "which": "the O whose bonds the defect changes most, or one of several such, which is on or near a site of its own, 1.9 Å from the nearest part of the defect", "neighbours_in_r²SCAN": "1 Mo at 1.90 Å, 1 Ti at 2.08 Å and 4 Sr at 2.71 to 2.92 Å", "Bader_charge_in_r²SCAN_e": -1.23, "against": "the line of O on the same kind of site in the perfect crystal", "shift_eV": {"r²SCAN": 0.53, "HSE06": 0.58, "PBEsol": 0.47}, "shift_from_the_mean_line_of_all_its_sites_eV": {"r²SCAN": 0.53, "HSE06": 0.58, "PBEsol": 0.47}, "agreement_between_methods": "The three methods agree on the sign. They span 0.11 eV, or 21% of their mean size.", "parts_in_r²SCAN_eV": {"initial_state": 0.68, "screening": -0.15}, "alignment_and_images_included_in_r²SCAN_eV": 0.06, "reference_sites_in_r²SCAN": [{"is_this_atom's": true, "share": 0.67, "neighbours": "2 Ti at 1.96 Å and 4 Sr at 2.67 to 2.85 Å", "Bader_charge_e": -1.31, "shift_from_the_mean_eV": 0.0}, {"share": 0.33, "neighbours": "2 Ti at 1.96 Å and 4 Sr at 2.76 Å", "Bader_charge_e": -1.31, "shift_from_the_mean_eV": 0.01}]}, {"line": "Ti 2p", "atom": "Ti19", "which": "of the Ti at and around the defect, the one with the largest initial-state shift, which is on or near a site of its own, 5.5 Å from the nearest part of the defect", "neighbours_in_r²SCAN": "6 O at 1.93 to 1.98 Å", "Bader_charge_in_r²SCAN_e": 2.3, "against": "the line of Ti in the perfect crystal", "shift_eV": {"r²SCAN": 0.06, "HSE06": 0.06, "PBEsol": 0.06}, "agreement_between_methods": "The three methods agree that it's within 0.1 eV of zero. They span 0.00 eV.", "parts_in_r²SCAN_eV": {"initial_state": 0.04, "screening": 0.02}, "alignment_and_images_included_in_r²SCAN_eV": 0.06, "reference_sites_in_r²SCAN": [{"neighbours": "6 O at 1.96 Å", "Bader_charge_e": 2.29}]}], "structure_in_r²SCAN": {"shape": "One Mo lies on a 6-fold site of Ti, with 6 O at 1.90 to 1.92 Å.", "largest_force_eV_per_Å": 0.02, "triplet_above_the_closed_shell_at_this_structure_and_k_point_eV": 2.37, "nearest_and_most_shifted_atoms": {"columns": "atom, x, y and z (Å from the defect's middle), Bader charge (e), and initial-state shift (eV; O 1s, Sr 3d and Ti 2p) from its own site in the perfect crystal, or for one of the defect's own atoms from its reference", "rows": ["Mo1 0.000 0.000 0.000 +2.81 –", "O2 0.006 0.061 -1.899 -1.23 +0.67", "O3 1.397 1.288 0.066 -1.23 +0.68", "O4 1.281 -1.407 -0.030 -1.23 +0.68", "O5 -1.297 1.404 0.045 -1.23 +0.64", "O6 -1.414 -1.287 -0.046 -1.24 +0.63", "O7 -0.021 -0.065 1.916 -1.24 +0.60", "Sr8 -2.797 -0.004 1.982 +1.64 +0.02", "Sr9 0.003 2.808 1.978 +1.64 +0.03", "Sr10 0.005 -2.804 1.985 +1.64 +0.02", "Sr11 -2.796 0.004 -1.998 +1.64 +0.03", "Sr12 2.806 -0.002 1.986 +1.64 +0.03", "Sr13 0.004 -2.806 -1.990 +1.64 +0.03", "Sr14 2.806 0.007 -1.995 +1.64 +0.03", "Sr15 0.004 2.807 -1.997 +1.64 +0.02", "Ti16 -2.790 -2.820 -0.011 +2.30 +0.01", "O17 -1.337 -1.417 -3.837 -1.29 +0.09", "O18 1.326 1.423 3.852 -1.29 +0.09", "Ti19 2.744 2.735 3.897 +2.30 +0.04"]}, "primitive_cell_Å": ["-5.5178 0.0000 0.0000", "0.0000 -5.5178 0.0000", "2.7589 2.7589 3.9129"], "supercell_matrix": [[-2, 1, 0], [-1, -1, 1], [2, 1, 3]], "nearest_image_Å": 12.3}, "run_times": ["r²SCAN relaxation in VASP, with core levels and a triplet's single point (130 atoms): 783 s on 16 vCPUs (AMD EPYC).", "r²SCAN relaxation of the perfect cell in VASP, with core levels and Bader charges (130 atoms): 259 s on 16 vCPUs (AMD EPYC).", "r²SCAN single point in VASP, and its Bader charges in critic2, 2 runs (130 atoms): 203 to 336 s each on 16 vCPUs (AMD EPYC).", "r²SCAN single points without a core hole and with each, in VASP, from a semilocal warm-up, 3 runs (130 atoms): 551 to 1,080 s each on 16 vCPUs (AMD EPYC).", "HSE06 single point without a core hole, in VASP, from a semilocal warm-up, 2 runs (130 atoms): 950 to 1,361 s each on 16 vCPUs (AMD EPYC).", "HSE06 single point with a core hole, in VASP, from a semilocal warm-up, 5 runs (130 atoms): 908 to 1,790 s each on 16 vCPUs (AMD EPYC).", "PBEsol single points without a core hole and with each, in VASP, from a semilocal warm-up, 3 runs (130 atoms): 331 to 697 s each on 16 vCPUs (AMD EPYC).", "PBEsol single point without a core hole, in VASP, from a semilocal warm-up (130 atoms): 203 s on 16 vCPUs (AMD EPYC)."]}